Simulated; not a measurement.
{"formula": "VNi2Ru", "space_group": "P4/mmm", "property": "Bader charges", "method": {"name": "r²SCAN, with Bader's analysis of the density", "program": "our DFT code", "known_error": "In our tests on over 100 crystals, our DFT code's and VASP's mean charges of an element differed by 0.01 e in the median, and by about 0.3 e at most, in perchlorates, where our DFT code's match a calculation with all the electrons."}, "notes": ["A Bader charge is not an oxidation state: in a salt it's usually smaller, and in an alloy it also counts how the atoms share the space.", "Our own script averages the atoms' charges, and gives any maximum of the density on a bond between two like atoms of a non-metal or metalloid to those atoms.", "Electrons between the atoms, as in an electride, count as an atom's unless the density has a maximum there."], "caution": "The crystal's structure or ground state is in some doubt; see the notes after the results.", "values": {"mean_charges_e": {"V": 1.16, "Ni": -0.29, "Ru": -0.59}, "mean_basin_volumes_Å3": {"V": 9.0, "Ni": 11.4, "Ru": 15.3}}, "structure": {"cell": {"a": 3.521, "c": 3.797}, "sites": [["V", "1a", 0, 0, 0], ["Ni", "2e", 0, 0.5, 0.5], ["Ru", "1c", 0.5, 0.5, 0]], "relaxed_in": "r²SCAN", "starting_structure": "a calculated one from the Alexandria database"}, "ground_state": {"method": "r²SCAN", "program": "our DFT code", "energy_above_hull_meV_per_atom": 4, "magnetic_order": "ferrimagnetic"}, "notes_on_the_results": {"notes": ["The remaining notes are on the crystal's structure and ground state.", "DFT often gives a metal weak moments that the real one lacks, so this one's may not be real."]}, "run_times": {"this_property": ["Our DFT code, r²SCAN single point with Bader charges (4 atoms, 4,400 k-points, spin-polarised): 85 s on 4 vCPUs (AMD EPYC)."]}}